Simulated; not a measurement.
{"formula": "Tl3La2CeTe6", "space_group": "C2/m", "property": "effective masses", "method": {"name": "r²SCAN+rVV10 without spin–orbit coupling or phonons, as the bare bands' conductivity masses, averaged over each edge's carriers at 300 K", "program": "The DFT code and BoltzTraP2 26.3.1"}, "notes": ["A carrier's mass is the harmonic mean over directions.", "The distance to the next band is the least at one k-point, among the states within 0.1 eV of the edge.", "A density-of-states mass is that of one band with both spins which would hold as many carriers.", "Spin–orbit coupling on its heavy atoms can change the masses markedly.", "The moments are held in their order, which a real crystal may have lost at 300 K. Another order, even of nearly the same energy, can halve or double a heavy mass.", "Values are capped at 50 mₑ. A heavier mass is only rough, and the interpolation's noise can make it far too light.", "Coordinates of k are in the reciprocal axes of the conventional cell.", "The remaining notes are on the crystal's structure and ground state.", "r²SCAN leaves the 4f electron of trivalent Ce at the Fermi level, which can make an insulator a metal. A partly filled 4f shell has several states in r²SCAN, and a calculation can end in one that is up to 0.1 eV per atom above the lowest.", "r²SCAN+rVV10 can choose the wrong magnetic order, or give one to a crystal that really has none."], "caution": "Some of these results are doubtful; see the notes after them.", "values": {"electron_mass_mₑ": 15, "electron_masses_by_direction_mₑ": {"at 3° from a": 11, "along b": 12, "at 3° from the normal to the ab plane": 33}, "electron_density_of_states_mass_mₑ": 12, "effective_density_of_conduction_states_at_300_K_per_cm3": 1e+21, "conduction_bottom_at": "zone-boundary point k = (0.5, 0.5, −0.5)", "distance_to_the_next_conduction_band_of_its_spin_eV": 0.0, "distance_to_the_conduction_bottom_of_the_other_spin_eV": 0.23, "hole_mass_mₑ": "over 50", "hole_masses_by_direction_mₑ": {"normal to the ab plane": "over 50", "along a": "over 50", "along b": "over 50"}, "hole_density_of_states_mass_mₑ": 13, "effective_density_of_valence_states_at_300_K_per_cm3": 1.1e+21, "valence_top_at": "zone-boundary point k = (0, 0, 0.5)", "distance_to_the_next_valence_band_of_its_spin_eV": 0.05, "distance_to_the_valence_top_of_the_other_spin_eV": 0.01}, "structure": {"cell": {"a": 8.001, "b": 13.857, "c": 8.468, "beta": 108.36}, "sites": [["Tl", "2a", 0, 0, 0], ["Tl", "4g", 0, 0.3327, 0], ["La", "4h", 0, 0.1665, 0.5], ["Ce", "2d", 0, 0.5, 0.5], ["Te", "4i", 0.2443, 0, 0.7254], ["Te", "8j", 0.2403, 0.3345, 0.7245]], "relaxed_in": "r²SCAN+rVV10", "starting_structure": "a calculated one from the Alexandria database"}, "ground_state": {"method": "r²SCAN+rVV10", "program": "dft", "energy_above_hull_meV_per_atom": 0, "magnetic_order": "ferromagnetic", "kind_of_order_is_decided_in_this_method": false}, "notes_on_the_results": {"notes": ["Holes, whose edge lies at the zone-boundary point k = (0, 0, 0.5): 130 mₑ normal to the ab plane, 160 along a and 160 along b, with a harmonic mean of 150. Their density-of-states mass, that of one band with both spins which would hold as many carriers as all their valleys do, is 12.6 mₑ. At the edge's own wavevector, the next band of its spin lies 0.92 eV lower. Among the states within 0.1 eV of the edge, that vertical distance falls to about 0.05 eV. The other spin's edge lies about 0.01 eV lower.", "The conduction band may be cerium's 4f, which r²SCAN misplaces.", "The remaining notes are on the crystal's structure and ground state.", "The magnetic order is undecided, since the lowest states are too close to rank with confidence.", "The magnetic order is in doubt, since the runs that ranked the orders may have filled the orbitals differently.", "Beside the open 4f shell of trivalent Ce, the gap in r²SCAN+rVV10 usually opens at the 4f levels, and one of this size was typically a third of HSE06's in our tests."], "on_the_method": {"known_error": "We have no test on magnets or on bands as narrow as its electrons' and holes', whose masses depend strongly on the functional, and whose real carriers often hop as small polarons."}}, "run_times": {"this_property": ["r²SCAN+rVV10 single point with band energies, with its SCF unconverged (12 atoms, 100 k-points, bands at 39 k-points, spin-polarised): 5.0 min on 16 vCPUs (Intel Xeon).", "r²SCAN+rVV10 single point with band energies, 7 runs (12 atoms, 100 k-points, spin-polarised): from 1.9 min (bands at 39 k-points) to 6.1 min (bands at 320 k-points) on 16 vCPUs (Intel Xeon), summing to 28 min.", "BoltzTraP2, band interpolation and Boltzmann transport (12 atoms, 10 bands, 564 irreducible k-points): 24 s on 4 vCPUs (AMD EPYC).", "Together these used 8.8 vCPU-hours."]}}